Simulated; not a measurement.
{"property": "core-level binding energies and their shifts (XPS)", "surface": "bare Ge(100), with buckled dimers (p(2×2))", "species": "AsH3 (arsine), adsorbed whole. Its As is bonded to 1 Ge of the surface.", "structure_from": "r²SCAN+rVV10 in our DFT code relaxed it, after a search with a learned potential. It's the lowest structure found in which the adsorbate stays whole, but the search also met a lower product of a reaction. In that functional it lies at -0.82 eV from the clean slab and the free adsorbate.", "series": ["Core levels after adsorption of the hydrides of Ge, As, Se and Br on bare Ge(100), with buckled dimers (p(2×2)), changing the element", "Core levels after adsorption of the hydrides of group 15 on bare Ge(100), with buckled dimers (p(2×2)), changing the element", "Core levels after adsorption of the compounds MH3 on bare Ge(100), with buckled dimers (p(2×2)), changing the central atom M", "Core levels after adsorption of AsH3 on the bare (100) faces of group IV, changing the crystal", "Core levels after adsorption of AsH3 on Ge(100), changing how the surface is ended"], "slab": "The slab was cut from the bulk crystal, with 7 atomic layers and an H-capped back. The lowest 2 layers and their H are held. Here its cell has 56 Ge, 19 H and As in all, on 1.28 nm², which makes 0.78 of the added species per nm². The p(2×2) buckling stands in for the real face's closely related c(4×2).", "definition": "A binding energy is the energy that takes one electron out of that atom's core shell, with the other electrons relaxed and the nuclei held, as in the main line of an X-ray photoelectron spectrum (XPS). It counts from the clean face's vacuum level, with the substrate's own lines held where they are on the clean face, as spectra are aligned in practice. A measured spectrum counts from the sample's Fermi level, and so lies several eV lower, so it's the distances between the lines here, the substrate's included, that compare with one. A shift is this line less the other, so that a positive one is a higher binding energy. Its initial-state part is the change in the depth of the shell's Kohn–Sham level without a hole, and its final-state part is the rest, which is negative where the hole is better screened. Satellites, multiplets and vibrations are left out.", "method": "Plane-wave PAW DFT in VASP 6.6.1, in r²SCAN, HSE06 and PBEsol, all on that one structure, with a cutoff of 450 eV, real-space projectors, Gaussian smearing of 0.05 eV, a shifted 2×2 mesh, and the Coulomb kernel cut off across the vacuum. The PAW files are Ge_d, H and As_GW. Each energy is the difference of two self-consistent total energies, with and without the hole (ΔSCF). The hole is spherical and has no spin, and the rest of the core is frozen. The runs have no spin. The electron leaves the slab. Our own classical correction turns the thin slab, with a hole in every cell, into a thick solid with one hole. It treats the hole as a charge in a layered dielectric (after Komsa and Pasquarello, Phys. Rev. Lett. 110, 095505, 2013), whose permittivity is the slab's own answer to a field in r²SCAN. With a hole the bands' fillings are held, with few or no empty bands, so VASP's warnings of too few bands and of their order are expected. The energy is minimised until a step gains under 3 meV, or for at most 16 steps (twice, if those still gain over 30), in PBEsol from the ground state's orbitals, and then in each other functional from the last one's. That aims at the state which grows out of the ground state, though where the hole pulls an empty level down, electrons can drift into it. Ge's 3d shell is in the valence, so a hole in its 3p shell stands in for one in 3d. HSE06 took one point of that mesh, plus r²SCAN's change from there to the whole mesh. Charges are Bader's, from critic2, and count the hole's own. They're only a rough guide to a shift, since a hole makes its atom's basin swell, and the border between two atoms of one element moves easily. So a species' gain of Bader electrons overstates what the hole draws from the slab, most of all where its atom is bonded to the surface. A bond here is a distance within about 0.4 Å of the sum of two covalent radii.", "scale": "The calculation gives only differences, so each functional is made to match one measured line of each element, which no shift depends on: As 3d5/2 at 41.7 eV from the Fermi level in arsenic (as given by the X-Ray Data Booklet), with HSE06 made to match r²SCAN on AsH3 gas instead; Ge 3d5/2 at 36.85 eV in GeH4 gas (our estimate from the unresolved doublet's 36.9 eV in Perry and Jolly, 1973, on a later calibration). ", "known_errors": "Our lab check was on bare and ended faces of Si, Ge, diamond and SiC, small organic molecules on Si and Ge, and bare III–V faces. r²SCAN missed 31 measured shifts between two lines of one element in one sample by 0.12 eV on average, or 25% of their mean size (HSE06 by 0.12 eV and PBEsol by 0.14 eV), and by 0.6 at most, and had the right sign in 24 of the 25 of 0.2 eV or more. It missed 6 distances between lines of unlike elements by 0.17 eV on average, or 0.06% (HSE06 by 0.16 eV and PBEsol by 0.24 eV), and by 0.3 at most. In a change of those from one species or surface to another it missed by 0.23 eV, or 25% of the changes' mean size. That met our own marks. It had no case like this one, with such a species on this sort of substrate, so these values' errors may be larger. The scale of As is set in a metallic crystal, and carries over to other materials less well. On such scales r²SCAN's binding energies of gases were off from measurements by -0.1 to +0.1 eV for Sn, -1.2 to -0.3 eV for Ti, -1.1 to -0.3 eV for Cr, +0.3 to +0.4 eV for Fe and +0.2 to +0.9 eV for Co (at most 0.3%), and no other element was tested. A distance between such a line and another element's has that error too, and shifts between like compounds should be surer. On the molecules by which we chose the PAW files, r²SCAN's shifts differed on average from those of all-electron PySCF, whose whole core relaxes, by 0.07 eV for As (3%; 3 molecules; 0.03 eV in the final-state part alone) and 0.04 eV for Ge (1%; 5 molecules; 0.10 eV in the final-state part alone). In tests on a few insulators and semiconductors, a line moved by 0.03 eV on average and 0.16 at most with the holes twice as far apart, at the same coverage (21 holes, in PBEsol); by 0.03 eV on average and 0.10 at most with a thicker slab (9 holes, in PBEsol); by 0.01 eV on average and 0.08 at most with a finer k-mesh (15 holes, in PBEsol); by 0.03 eV on average and 0.13 at most with a cutoff of 600 eV and exact projectors (9 holes, in r²SCAN). No shift of a surface species from a free molecule was checked against measurements, and such a one also has the error of the face's vacuum level. The lines are for this coverage, and include the field of the species in the other cells. In three PBEsol tests outside metals, a quarter of the coverage moved a line by 0.14 to 0.37 eV, or 14 to 27% of the species' change to the vacuum level. A line also depends on its structure: bonds 0.02 Å shorter moved one molecule's Hf 4f by 0.22 eV.", "substrate": {"about": "Its own lines are of a hole on one atom near the clean slab's middle, which is only 4 Å under its outermost atoms, moved by their initial-state shifts to the mean of that element's atoms there.", "binding_energy_eV": {"Ge 3d5/2": {"r²SCAN": 33.8, "HSE06": 33.82, "PBEsol": 33.82}}, "standard_deviation_of_those_atoms'_levels_in_r²SCAN_eV": {"Ge": 0.07}, "electronic_permittivity_in_the_slab's_middle_in_r²SCAN": 16.9, "change_of_the_vacuum_level_from_the_clean_face's_in_r²SCAN_eV": -0.6}, "lines": [{"line": "As 3d5/2", "atom": "As1", "which_is": "As in AsH3, bonded to 3 H, and to Ge of the surface", "atoms_like_it_with_itself": 1, "bond_lengths_ang": {"H": [1.5, 1.5, 1.51], "surface Ge": [2.53]}, "height_over_the_clean_face's_outermost_heavy_atom_ang": 1.5, "binding_energy_eV": {"r²SCAN": 48.26, "HSE06": 48.27, "PBEsol": 48.04}, "shifts": [{"from": "free AsH3's As bonded to 3 H", "eV": {"r²SCAN": -0.69, "HSE06": -0.67, "PBEsol": -0.86}, "initial-state_part_in_r²SCAN_eV": 2.16, "final-state_part_in_r²SCAN_eV": -2.85}], "in_r²SCAN": {"bader_charge_without_and_with_the_hole_e": [0.71, 0.41], "species'_gain_of_bader_electrons_with_the_hole": 0.5, "correction_for_the_hole's_images_already_included_eV": 2.43}}, {"line": "Ge 3d5/2", "atom": "Ge2", "which_is": "surface Ge bonded to 3 Ge, and to As of the species", "atoms_like_it_with_itself": 1, "bond_lengths_ang": {"Ge": [2.47, 2.47, 2.59], "species As": [2.53]}, "height_over_the_clean_face's_outermost_heavy_atom_ang": -0.7, "binding_energy_eV": {"r²SCAN": 34.15, "HSE06": 34.21, "PBEsol": 34.15}, "shifts": [{"from": "the substrate's own line", "eV": {"r²SCAN": 0.35, "HSE06": 0.39, "PBEsol": 0.32}, "initial-state_part_in_r²SCAN_eV": 0.23, "final-state_part_in_r²SCAN_eV": 0.12}], "in_r²SCAN": {"bader_charge_without_and_with_the_hole_e": [0.05, -0.17], "correction_for_the_hole's_images_already_included_eV": 2.21}}], "agreement_of_the_functionals": {"shifts_whose_sign_they_agree_on": 2, "shifts_whose_sign_they_disagree_on": 0, "their_mean_span": "0.13 eV, or 24% of the shifts' mean size"}, "clean_face's_top_atoms'_binding_energies_in_r²SCAN_eV": ["Ge bonded to 3 Ge, 0.0 Å deep: 33.29", "Ge bonded to 4 Ge, 1.6 Å deep: 33.65", "Ge bonded to 3 Ge, 0.8 Å deep: 33.86"], "structure": {"about": "In Å, with z along the outward normal. The atoms with lines are numbered, and the rest of the species and the slab's nearest atoms follow.", "cell_ang": [[11.313, 0.0, 0.0], [0.0, 11.313, 0.0], [0.0, 0.0, 23.0]], "atoms": ["As1 0.00 0.00 0.00", "Ge2 0.96 -0.96 -2.13", "H 0.90 0.73 0.96", "H -1.06 1.06 -0.21", "H -0.72 -0.90 0.96", "Ge -1.10 -1.91 -3.12", "Ge 1.91 1.10 -3.12", "Ge 2.71 -2.71 -1.41", "Ge -2.94 2.94 -1.48", "Ge 0.32 -3.17 -4.68", "Ge 3.17 -0.32 -4.68"]}, "run_times": ["the ground state of a slab in VASP, in PBEsol and then r²SCAN, with its answer to a field (76 atoms): 1,211 s on 16 vCPUs (AMD EPYC).", "the ground state of a slab in VASP, in PBEsol and then r²SCAN and then HSE06 (76 atoms): 2,537 s on 16 vCPUs (AMD EPYC).", "a core hole of a slab in VASP, in PBEsol and then r²SCAN, 2 runs (76 atoms): 653 to 684 s each on 16 vCPUs (AMD EPYC, Intel Xeon).", "a core hole of a slab in VASP, in PBEsol and then r²SCAN and then HSE06, 2 runs (76 atoms): 1,347 to 1,403 s each on 16 vCPUs (AMD EPYC)."]}